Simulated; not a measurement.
{"formula": "ZrV2Pd8", "space_group": "C2/m", "property": "magnetic ground state among collinear orders", "method": {"name": "r²SCAN", "program": "dft", "known_error": "On metals of V to Ni other than oxides and halides in our tests, it told rightly whether a magnet has a net moment or is an antiferromagnet in 82 of 96, made strong magnets' net moments 14% too large on average, and gave moments to 13 of 22 that have no magnetic order. Its competing phases and elements may have used any of our builds. Put on one zero, their energies agreed within 0.13 meV per atom in nine of ten, but about one magnetic run in fifty ended in another state."}, "notes": ["The moments are spins alone, and a site's is that within a sphere whose radius is about 0.4 of its atom's shortest bond.", "A label such as Pd3 counts that element's sites, in the structure's order.", "Plain r²SCAN's moments in the antiferromagnetic metals that we tested were about right where the measured ones are large, but 1 to 2 μB too high where those are about 2 μB or less. Plain r²SCAN also gives moments, small or large, to many metals that have no magnetic order."], "caution": "Some of these results are doubtful; see the notes after them.", "structure": {"cell": {"a": 14.108, "b": 3.958, "c": 6.263, "beta": 106.7}, "sites": [["Zr", "2a", 0, 0, 0], ["V", "4i", 0.2756, 0, 0.3537], ["Pd", "4i", 0.1, 0, 0.4599], ["Pd", "4i", 0.1829, 0, 0.9184], ["Pd", "4i", 0.3574, 0, 0.8034], ["Pd", "4i", 0.4543, 0, 0.2736]], "relaxed_in": "r²SCAN", "starting_structure": "a calculated one from the Alexandria database"}, "values": {"magnetic_order": "antiferromagnetic", "kind_of_order_is_decided_in_this_method": true, "net_moment_μB_per_formula_unit": 0.0, "site_moments_μB": {"V": [1.81, -1.81], "Pd3": [0.03, -0.03]}, "list_of_orders": [{"order": "the ground state's order (spins opposed in half of the V–V pairs at 2.91 Å, half at 4.72 Å, none at 6.06 Å and all at 6.26 Å)", "energy_meV_per_magnetic_atom": -22}, {"order": "spins opposed in half of the V–V pairs at 2.91 Å, half at 4.72 Å, all at 6.06 Å and all at 6.26 Å", "energy_meV_per_magnetic_atom": -18.6}, {"order": "spins opposed in half of the V–V pairs at 2.91 Å, half at 4.72 Å, all at 6.06 Å and none at 6.26 Å", "energy_meV_per_magnetic_atom": -15.5}, {"order": "spins opposed in half of the V–V pairs at 2.91 Å, half at 4.72 Å, none at 6.06 Å and none at 6.26 Å", "energy_meV_per_magnetic_atom": -14.1}, {"order": "parallel spins", "energy_meV_per_magnetic_atom": 0}, {"order": "spins opposed in all of the V–V pairs at 2.91 Å, all at 4.72 Å, all at 6.06 Å and none at 6.26 Å", "energy_meV_per_magnetic_atom": 14.6}]}, "ground_state": {"method": "r²SCAN", "program": "dft", "energy_above_hull_meV_per_atom": 56}, "notes_on_the_results": {"notes": ["By their coarse meshes of k-points, the list's energies can be several meV off.", "Spins are opposed in half of the V–V pairs at 2.93 Å and in all at 3.96 Å. The spins form alternating (1 1 −1) layers, 3.3 Å apart.", "This is the lowest state found from 13 collinear starts. The list's distances and energies, per V, are from rougher runs with fewer k-points, on the structure relaxed from parallel spins. With the two compared states relaxed and with the full k-points, this state lies 26 meV per V below parallel spins. The list leaves out further states, from −11.4 up.", "By our own fit to the orders' energies, the couplings compete. So a non-collinear order, which this search leaves out, may be lower."]}}